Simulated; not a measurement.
{"formula": "RbTlCuBr4", "space_group": "P-1", "property": "refractive index and optical absorption", "method": {"name": "r²SCAN+rVV10 by independent particles, moved to HSE06's gap, without excitons, local fields, phonons or spin–orbit coupling", "program": "dft", "known_error": "We have no test on magnets, and in our tests on 54 other crystals with direct gaps over 1.2 eV, it missed the refractive index measured below the gap by 3% on average."}, "notes": ["The onsets share the error of HSE06's gap. In our tests on 44 magnetic insulators of 3d metals, HSE06 missed the measured gap, mostly an edge of absorption, by 0.7 eV on average, and was usually too wide.", "The remaining notes are on the crystal's structure and ground state.", "r²SCAN binds monovalent Cu in halides too weakly against divalent Cu and the metal, by 0.3 to 0.5 eV for each Cu atom in our tests against measurement. So it makes the real CuCl, CuBr and CuI unstable, and halides with less Cu too stable.", "Without a U, the gap in r²SCAN+rVV10 of a compound with moments on an open d shell can be several times too narrow.", "r²SCAN+rVV10 can choose the wrong magnetic order, or give one to a crystal that really has none."], "caution": "Some of these results are doubtful; see the notes after them.", "structure": {"cell": {"a": 6.944, "b": 7.044, "c": 9.451, "alpha": 108.57, "beta": 92.8, "gamma": 90.52}, "sites": [["Rb", "2i", 0.2431, 0.199, 0.028], ["Tl", "2i", 0.2618, 0.3252, 0.5977], ["Cu", "2i", 0.2572, 0.8127, 0.2346], ["Br", "2i", 0, 0.0327, 0.3092], ["Br", "2i", 0.2066, 0.5654, 0.3518], ["Br", "2i", 0.2639, 0.6535, 0.9642], ["Br", "2i", 0.4908, 0.9464, 0.7056]], "relaxed_in": "r²SCAN+rVV10", "starting_structure": "a calculated one from the Alexandria database"}, "values": {"refractive_index_at_long_wavelengths": 2.18, "electronic_permittivity": 4.77, "refractive_index_at_589_nm": 2.47, "refractive_index_at_589_nm_by_polarisation": {"at 48° from c": 1.81, "at 30° from b": 2.12, "nearly perpendicular to the bc plane": 3.47}, "birefringence_at_long_wavelengths": 0.36, "birefringence_at_589_nm": 1.658, "abbe_number": null, "onset_of_direct_absorption_at_1_per_μm_eV": 1.67, "onset_above_band_gap_eV": 0.13, "onset_of_direct_absorption_at_10_per_μm_eV": 1.73, "direct_absorption_at_589_nm_per_μm": 18, "efficiency_of_an_ideal_solar_cell_0.5_μm_thick_by_direct_absorption_percent": 26.5}, "ground_state": {"method": "r²SCAN+rVV10", "program": "dft", "energy_above_hull_meV_per_atom": 37, "magnetic_order": "antiferromagnetic"}, "notes_on_the_results": {"notes": ["Every transition is moved up by 1.21 eV, which makes the least direct gap 1.67 eV, as in HSE06. The band gap in HSE06 is 1.54 eV, and without phonons nothing is absorbed between the two.", "The transition across r²SCAN+rVV10's least direct gap is forbidden or nearly so: its Kane energy 2|p|²/m is under 0.01 eV. No transition at that point up to 3.0 eV higher has a mean Kane energy of 1 eV. But absorption is strong just above that gap, so the transition across the least direct gap doesn't describe the edge.", "The polarisations' onsets lie close together: their spread, from where one reaches 1 per μm to where all do, is 0.01 eV.", "Up to 9 eV, the mean ε₂, smoothed by 0.1 eV, has peaks of 5.0 at 2.1 eV, 0.85 at 4.6 eV and 3.7 at 6.6 eV.", "Light of 589 nm lies above the direct gap, so the index there is the real part of a complex one, which we haven't tested and which can change fast with the wavelength. The mean index doesn't rise from 656 nm to 486, where it is 2.26 and 1.62, so it has no Abbe number.", "The mean indices, the absorption, its onsets and the efficiency are from n and k averaged over the three principal polarisations, whose permittivities are the eigenvalues of the complex tensor. The electronic permittivity is the mean of those eigenvalues in the static limit, and so needn't be the mean index squared. At 589 nm the three polarisations have indices of 1.81, 2.12 and 3.47, and coefficients 4πk/λ of 3.5, 7.9 and 42 per μm. Where the polarisations differ much, a real film or powder can be far from their mean, depending on its grains' size and orientation.", "Sunlight (AM1.5G) offers 27.6 mA/cm² above the band gap of 1.54 eV, of which a film 500 nm thick on a mirror, with no reflection at its front, absorbs 23.2 by direct transitions. With only the radiative loss of a perfect absorber with that gap, a film's efficiency would be 26.5%. That is as uncertain as the absorption near the edge.", "The shift exceeds the gap that it corrects, so the strength of the absorption near the edge is uncertain. Where that absorption is strong, the index is uncertain too, even at long wavelengths. In a magnet one shift for all transitions is crude, and those within an ion's own shell, which colour many such crystals, are missing. If p, d or f levels of Tl form a band edge, spin–orbit coupling mixes them, which can brighten a weak or forbidden transition, though not one that parity forbids.", "The remaining notes are on the crystal's structure and ground state.", "The crystal's relaxation began in space group P2_1/m with 14 atoms in the primitive cell, and didn't keep that symmetry.", "The ground state's band edges weren't searched for again with spin–orbit coupling, so its gap with that may be too wide."]}, "run_times": {"this_property": ["HSE06 single point with band energies (28 atoms, 8 k-points, bands at 7 k-points, spin-polarised): 91 s on 32 vCPUs (Intel Xeon).", "r²SCAN+rVV10 single point with independent-particle optics (28 atoms, 108 k-points, 290 bands, k·p interpolation between the k-points, spin-polarised): 5.0 min on 16 vCPUs (AMD EPYC).", "r²SCAN+rVV10 single point with independent-particle optics (28 atoms, 108 k-points, 1 k-point for the optics, 37 empty bands, spin-polarised): 2.1 min on 16 vCPUs (AMD EPYC).", "Together these used 2.7 vCPU-hours."]}}